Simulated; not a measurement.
{"formula": "CoAs2O6", "space_group": "P-31m", "property": "altermagnetism and spin splitting", "method": {"name": "r²SCAN+U (U = 2.3 eV on Co)", "program": "dft", "known_error": "Its classing of a given order agreed with a second analysis for all 137 antiferromagnets in our tests, so it is as sure as the calculated order and structure."}, "notes": ["In the calculated order, spins are opposed in all of the Co–Co pairs at 4.50 Å and in none at 4.79 Å. The real crystal's pattern can be another.", "The remaining notes are on the crystal's structure and ground state.", "In our tests on oxides, the gap in r²SCAN with a U missed measured ones by 0.5 eV on average, and was about as often too wide as too narrow.", "r²SCAN+U can choose the wrong magnetic order, or give one to a crystal that really has none."], "structure": {"cell": {"a": 4.789, "c": 4.503}, "sites": [["Co", "1a", 0, 0, 0], ["As", "2d", "1/3", "2/3", 0.5], ["O", "6k", 0.3638, 0, 0.276]], "relaxed_in": "r²SCAN+U (U = 2.3 eV on Co)", "starting_structure": "a calculated one from the Materials Project"}, "values": {"is_altermagnet": false, "largest_spin_moment_within_a_sphere_μB": 2.67}, "measured": ["Measured: ordered moment 2.66 μB (for Co, low-temperature neutron powder diffraction)."], "ground_state": {"method": "r²SCAN+U", "program": "dft", "energy_above_hull_meV_per_atom": 0, "magnetic_order": "antiferromagnetic"}, "notes_on_the_results": {"notes": ["It isn't an altermagnet, since a translation takes one spin's atoms to the other's, which makes the two spins' bands the same at every k-point. None of the orders that were searched is one."]}}